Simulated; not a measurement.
{"formula": "MgAsS3", "space_group": "C2/m", "property": "Seebeck coefficient against doping and temperature", "of": {"carriers": "holes"}, "method": {"name": "Boltzmann equation at a constant relaxation time, on r²SCAN's bands with spin–orbit coupling and without rVV10", "program": "The DFT code and BoltzTraP2 26.3.1", "known_error": "In our only tests with gaps over 1 eV in r²SCAN, on three oxides and TiCoSb, whose gaps reach 2.2 eV, it fell short of all 14 measured coefficients, typically by a third."}, "notes": ["BoltzTraP2 interpolated the bands from 415 k-points that symmetry leaves distinct, and misses further points near the edges by about 1 meV.", "Each mass is that of one parabolic band with as many holes and the same conductivity or Seebeck coefficient.", "The values without an axis are for grains of all orientations side by side. In so low a symmetry the axes are the conductivity's principal ones, which are found anew at each doping and temperature.", "While one sign of carrier conducts, the coefficient depends on how the relaxation time changes with energy, and not on its length. The second set of values has scattering in proportion to the density of states, which in doped crystals missed measurements by more, nearly always falling short, and sometimes had the wrong sign.", "Doping only moves the Fermi level in the static crystal's bands, which is crude at 10²¹ per cm³. Phonon drag and polarons are left out, and whether the crystal can be so doped or so heated isn't calculated.", "The remaining notes are on the crystal's structure and ground state.", "The gap in r²SCAN+rVV10 is typically 20 to 30% too narrow, by our tests."], "caution": "Some of these results are doubtful; see the notes after them.", "values": {"net_doping_per_cm3": [1e+18, 1e+19, 1e+20, 1e+21], "seebeck_coefficient_microvolt_per_K": {"300 K": [711, 513, 318, 137], "600 K": [787, 589, 391, 196], "900 K": [822, 624, 425, 228]}, "seebeck_coefficient_with_scattering_by_density_of_states_microvolt_per_K": {"300 K": [605, 408, 220, 83], "600 K": [731, 533, 336, 156], "900 K": [787, 589, 391, 200]}, "seebeck_coefficient_by_axis_microvolt_per_K": {"best conducting": {"300 K": [705, 507, 312, 132], "600 K": [783, 584, 386, 192], "900 K": [820, 622, 424, 227]}, "second": {"300 K": [710, 512, 318, 142], "600 K": [793, 595, 397, 203], "900 K": [828, 630, 431, 234]}, "third": {"300 K": [726, 528, 330, 139], "600 K": [784, 586, 388, 189], "900 K": [814, 616, 418, 219]}}, "conductivity_over_relaxation_time_1e18_per_ohm_m_s": {"300 K": [0.016, 0.16, 1.6, 13], "600 K": [0.011, 0.11, 1.1, 9.6], "900 K": [0.0082, 0.082, 0.82, 7.6]}, "conductivity_over_relaxation_time_by_axis_1e18_per_ohm_m_s": {"best conducting": {"300 K": [0.021, 0.21, 2.0, 16], "600 K": [0.013, 0.13, 1.3, 12], "900 K": [0.01, 0.1, 0.99, 9.2]}, "second": {"300 K": [0.018, 0.18, 1.7, 14], "600 K": [0.012, 0.12, 1.2, 11], "900 K": [0.0096, 0.096, 0.96, 9.0]}, "third": {"300 K": [0.0097, 0.097, 0.96, 8.5], "600 K": [0.0068, 0.068, 0.67, 6.1], "900 K": [0.0051, 0.051, 0.5, 4.7]}}, "fermi_level_below_the_valence_band_top_eV": {"300 K": [-0.14, -0.08, -0.02, 0.05], "600 K": [-0.36, -0.24, -0.12, 0.01], "900 K": [-0.59, -0.41, -0.23, -0.05]}, "conductivity_mass_in_electron_masses": {"300 K": [1.8, 1.8, 1.8, 2.2], "600 K": [2.6, 2.6, 2.7, 2.9], "900 K": [3.4, 3.4, 3.4, 3.7]}, "seebeck_mass_in_electron_masses": {"300 K": [5.4, 5.4, 5.5, 5.4], "600 K": [4.9, 4.9, 4.8, 4.6], "900 K": [4.2, 4.2, 4.2, 4.1]}, "highest_power_factor_over_relaxation_time_1e10_W_per_m_K2_s": {"300 K": 26, "600 K": 37, "900 K": 40}, "doping_at_that_power_factor_per_cm3": {"300 K": 6e+20, "600 K": 1e+21, "900 K": 1e+21}, "seebeck_coefficient_at_that_power_factor_microvolt_per_K": {"300 K": 172, "600 K": 196, "900 K": 228}, "gap_of_these_bands_eV": 2.44}, "structure": {"cell": {"a": 6.188, "b": 10.721, "c": 6.894, "beta": 107.61}, "sites": [["Mg", "4g", 0, 0.1672, 0], ["As", "4i", 0.4372, 0, 0.8184], ["S", "4i", 0.2453, 0, 0.2529], ["S", "8j", 0.2565, 0.3296, 0.2528]], "relaxed_in": "r²SCAN+rVV10", "starting_structure": "a calculated one from the Alexandria database"}, "ground_state": {"method": "r²SCAN+rVV10", "program": "dft", "energy_above_hull_meV_per_atom": 66, "magnetic_order": "none"}, "notes_on_the_results": {"notes": ["The bands have a gap of 2.44 eV, against a gap of 2.44 eV without spin–orbit coupling.", "Within 0.3 eV of their top, the valence bands have maxima at a point near k = (0.33, 1, −0.33) (2 valleys), at a point near k = (0.39, 0.31, 0.17) (4 valleys, 0.02 eV lower), at the zone-boundary point k = (0, 1, 0.5) (one valley, 0.03 eV lower), at the zone-boundary point k = (0, 1, 0) (one valley, 0.12 eV lower) and further off at other points. Here k is in the reciprocal axes of the conventional cell. Valleys with a barrier of under 15 meV between them count as one.", "The highest power factor is sought among the dopings of 10¹⁷ to 10²¹ per cm³ that give the coefficient the carriers' own sign, and leave the Fermi level within 0.5 eV of the gap. At 600 and 900 K it is still rising at one of those limits."]}, "run_times": {"this_property": ["r²SCAN single point, 2 runs (10 atoms): 9 s (45 k-points) and 17 s (180 k-points) on 4 vCPUs (AMD EPYC).", "r²SCAN single point with band energies (10 atoms, 45 k-points, bands at 99 k-points): 7 s on 16 vCPUs (AMD EPYC).", "r²SCAN single point with band energies, 2 runs (10 atoms, 45 k-points): 10 s (bands at 11 k-points) and 16 s (bands at 59 k-points) on 4 vCPUs (AMD EPYC).", "r²SCAN+SOC single point with band energies, 3 runs (10 atoms, 45 k-points): from 11 s (bands at 55 k-points) to 38 s (bands at 257 k-points) on 16 vCPUs (Intel Xeon), summing to 68 s.", "BoltzTraP2, band interpolation and Boltzmann transport (10 atoms, 10 bands, 415 irreducible k-points): 6 s on 4 vCPUs (AMD EPYC).", "BoltzTraP2, band interpolation and search for valleys (10 atoms, 10 bands, 415 irreducible k-points): 4 s on 4 vCPUs (AMD EPYC).", "Together these used 24 vCPU-minutes."]}}